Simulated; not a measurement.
{"series": "Au adatoms at a B step (with a triangular microfacet) of metals' close-packed faces", "what_changes": "the substrate's metal", "about": "These values are gathered from the members' own records, and the series may have further members that aren't given here. A pair of members is compared in the methods that have both. The methods disagree on it if two put it in opposite orders, each by more than any stated margin, and it's otherwise too close to tell if one is within that margin. Signs are counted likewise. A percentage is null where the mean size is within the margin. Agreement between methods doesn't show that they're right.", "quantities": [{"quantity": "barrier for hopping along the step's foot, in eV", "methods_and_checks": ["Plane-wave PAW in the DFT code. Sites and paths were searched on a learned potential that was corrected to each member's first method, and were converged in every semilocal one, while any hybrid's values are single points. The steps lie only four to six rows apart, and wider terraces weren't tried. That, the slab's thinness and its k-mesh can each move a small value by a large part of itself. A barrier for hopping is the highest saddle on the lowest route that was found from the adatom's lowest site to a copy of it, less that site's energy. Against 5 measured barriers along steps, r²SCAN+rVV10's median error is 35% (0.27 eV), and against 10 measured Ehrlich–Schwoebel barriers it is 0.15 eV (120% of their mean size), with 0.68 eV the worst. PBEsol's are 39% and 136%, and RPBE's 30% and 98%. Always guessing the median measured value would err by 18% and 0.05 eV (44%), so both miss our marks. It was noticed afterwards that one measured descent probably counts from a trap at the step's brink. Counted so, r²SCAN+rVV10's median error falls to 0.10 eV (85%), which still misses. Real steps have kinks, at which descent can be easier."], "members": [{"member": "Mg(0001)", "note": "Its own record lists a doubt, and the adatom is only metastable on the surface.", "r²SCAN+rVV10": 0.335, "PBEsol": 0.337, "RPBE": 0.287}, {"member": "Al(111)", "r²SCAN+rVV10": 0.626, "PBEsol": 0.59, "RPBE": 0.499}, {"member": "Ti(0001)", "note": "Its own record lists a doubt.", "PBEsol": 0.187, "r²SCAN+rVV10": 0.316, "RPBE": 0.216}, {"member": "Co(0001)", "note": "Its own record lists a doubt.", "RPBE": 0.352, "r²SCAN+rVV10": 0.34}, {"member": "fcc Co(111)", "note": "Its own record lists a doubt.", "RPBE": 0.337, "r²SCAN+rVV10": 0.311}, {"member": "Ni(111)", "RPBE": 0.376, "r²SCAN+rVV10": 0.495}, {"member": "Cu(111)", "r²SCAN+rVV10": 0.446, "PBEsol": 0.45, "RPBE": 0.359}, {"member": "Zn(0001)", "note": "Its own record lists a doubt, and the adatom is only metastable on the surface.", "r²SCAN+rVV10": 0.369, "PBEsol": 0.372, "RPBE": 0.346}, {"member": "Zr(0001)", "note": "Its own record lists a doubt.", "PBEsol": 0.273, "r²SCAN+rVV10": 0.343, "RPBE": 0.291}, {"member": "Ru(0001)", "note": "Its own record lists a doubt.", "PBEsol": 0.538, "r²SCAN+rVV10": 0.489, "RPBE": 0.384}, {"member": "Rh(111)", "note": "Its own record lists a doubt.", "PBEsol": 0.591, "r²SCAN+rVV10": 0.546, "RPBE": 0.426}, {"member": "Pd(111)", "note": "Its own record lists a doubt.", "PBEsol": 0.517, "r²SCAN+rVV10": 0.501, "RPBE": 0.39}, {"member": "Ag(111)", "r²SCAN+rVV10": 0.422, "PBEsol": 0.444, "RPBE": 0.315}, {"member": "Hf(0001)", "note": "Its own record lists a doubt.", "PBEsol": 0.303, "r²SCAN+rVV10": 0.399, "RPBE": 0.319}, {"member": "Re(0001)", "r²SCAN+rVV10": 0.52, "PBEsol": 0.541, "RPBE": 0.426}, {"member": "Os(0001)", "r²SCAN+rVV10": 0.444, "PBEsol": 0.512, "RPBE": 0.337}, {"member": "Ir(111)", "note": "Its own record lists a doubt.", "r²SCAN+rVV10": 0.475, "PBEsol": 0.547, "RPBE": 0.354}, {"member": "Pt(111)", "note": "Its own record lists a doubt.", "PBEsol": 0.493, "r²SCAN+rVV10": 0.451, "RPBE": 0.328}, {"member": "Au(111)", "r²SCAN+rVV10": 0.38, "PBEsol": 0.411, "RPBE": 0.258}], "agreement": {"margin": 0.02, "RPBE against r²SCAN+rVV10": {"on_each_member's_sign": {"agree": 19, "disagree": 0}, "on_each_pair's_order": {"agree": 121, "disagree": 12, "too_close_to_tell": 38}, "mean_difference": -0.0846, "mean_absolute_difference_as_percent_of_the_mean_size": 20.5, "mean_absolute_difference_in_changes_between_members_as_percent_of_their_mean_size": 48.8}, "PBEsol against r²SCAN+rVV10": {"on_each_member's_sign": {"agree": 16, "disagree": 0}, "on_each_pair's_order": {"agree": 102, "disagree": 3, "too_close_to_tell": 15}, "mean_difference": 0.00275, "mean_absolute_difference_as_percent_of_the_mean_size": 10.0, "mean_absolute_difference_in_changes_between_members_as_percent_of_their_mean_size": 65.2}}}, {"quantity": "Ehrlich–Schwoebel barrier, by a hop, in eV", "methods_and_checks": ["Plane-wave PAW in the DFT code. Sites and paths were searched on a learned potential that was corrected to each member's first method, and were converged in every semilocal one, while any hybrid's values are single points. The steps lie only four to six rows apart, and wider terraces weren't tried. That, the slab's thinness and its k-mesh can each move a small value by a large part of itself. An Ehrlich–Schwoebel barrier is the descent's saddle less that of the terrace's hop. Against 5 measured barriers along steps, r²SCAN+rVV10's median error is 35% (0.27 eV), and against 10 measured Ehrlich–Schwoebel barriers it is 0.15 eV (120% of their mean size), with 0.68 eV the worst. PBEsol's are 39% and 136%, and RPBE's 30% and 98%. Always guessing the median measured value would err by 18% and 0.05 eV (44%), so both miss our marks. It was noticed afterwards that one measured descent probably counts from a trap at the step's brink. Counted so, r²SCAN+rVV10's median error falls to 0.10 eV (85%), which still misses. Real steps have kinks, at which descent can be easier."], "members": [{"member": "Mg(0001)", "note": "Its own record lists a doubt, and the adatom is only metastable on the surface.", "r²SCAN+rVV10": 0.218, "PBEsol": 0.254, "RPBE": 0.039}, {"member": "Al(111)", "r²SCAN+rVV10": 0.142, "PBEsol": 0.213, "RPBE": -0.009}, {"member": "Ti(0001)", "note": "Its own record lists a doubt.", "PBEsol": 0.808, "r²SCAN+rVV10": 0.415, "RPBE": 0.419}, {"member": "Co(0001)", "note": "Its own record lists a doubt.", "RPBE": 0.135, "r²SCAN+rVV10": 0.188}, {"member": "fcc Co(111)", "note": "Its own record lists a doubt.", "RPBE": 0.145, "r²SCAN+rVV10": 0.185}, {"member": "Ni(111)", "RPBE": 0.209, "r²SCAN+rVV10": 0.351}, {"member": "Cu(111)", "r²SCAN+rVV10": 0.326, "PBEsol": 0.321, "RPBE": 0.154}, {"member": "Zn(0001)", "note": "Its own record lists a doubt, and the adatom is only metastable on the surface.", "r²SCAN+rVV10": -0.179, "PBEsol": -0.134, "RPBE": -0.195}, {"member": "Zr(0001)", "note": "Its own record lists a doubt.", "PBEsol": 0.695, "r²SCAN+rVV10": 0.547, "RPBE": 0.441}, {"member": "Ru(0001)", "note": "Its own record lists a doubt.", "PBEsol": 0.309, "r²SCAN+rVV10": 0.315, "RPBE": 0.213}, {"member": "Rh(111)", "note": "Its own record lists a doubt.", "PBEsol": 0.263, "r²SCAN+rVV10": 0.307, "RPBE": 0.147}, {"member": "Pd(111)", "note": "Its own record lists a doubt.", "PBEsol": 0.359, "r²SCAN+rVV10": 0.382, "RPBE": 0.213}, {"member": "Ag(111)", "r²SCAN+rVV10": 0.29, "PBEsol": 0.251, "RPBE": 0.099}, {"member": "Hf(0001)", "note": "Its own record lists a doubt.", "PBEsol": 0.598, "r²SCAN+rVV10": 0.501, "RPBE": 0.412}, {"member": "Re(0001)", "r²SCAN+rVV10": -0.111, "PBEsol": -0.06, "RPBE": -0.083}, {"member": "Os(0001)", "r²SCAN+rVV10": 0.044, "PBEsol": 0.048, "RPBE": 0.013}, {"member": "Ir(111)", "note": "Its own record lists a doubt.", "r²SCAN+rVV10": -0.022, "PBEsol": -0.07, "RPBE": -0.115}, {"member": "Pt(111)", "note": "Its own record lists a doubt.", "PBEsol": -0.016, "r²SCAN+rVV10": 0.034, "RPBE": -0.089}, {"member": "Au(111)", "r²SCAN+rVV10": 0.051, "PBEsol": 0.022, "RPBE": -0.074}], "agreement": {"margin": 0.02, "RPBE against r²SCAN+rVV10": {"on_each_member's_sign": {"agree": 15, "disagree": 2, "too_close_to_tell": 2}, "on_each_pair's_order": {"agree": 147, "disagree": 6, "too_close_to_tell": 18}, "mean_difference": -0.101, "mean_absolute_difference_as_percent_of_the_mean_size": 42.8, "mean_absolute_difference_in_changes_between_members_as_percent_of_their_mean_size": 32.8}, "PBEsol against r²SCAN+rVV10": {"on_each_member's_sign": {"agree": 15, "disagree": 0, "too_close_to_tell": 1}, "on_each_pair's_order": {"agree": 108, "disagree": 2, "too_close_to_tell": 10}, "mean_difference": 0.0376, "mean_absolute_difference_as_percent_of_the_mean_size": 28.0, "mean_absolute_difference_in_changes_between_members_as_percent_of_their_mean_size": 41.7}}}, {"quantity": "Ehrlich–Schwoebel barrier, by exchange, in eV", "methods_and_checks": ["Plane-wave PAW in the DFT code. Sites and paths were searched on a learned potential that was corrected to each member's first method, and were converged in every semilocal one, while any hybrid's values are single points. The steps lie only four to six rows apart, and wider terraces weren't tried. That, the slab's thinness and its k-mesh can each move a small value by a large part of itself. An Ehrlich–Schwoebel barrier is the descent's saddle less that of the terrace's hop. Against 5 measured barriers along steps, r²SCAN+rVV10's median error is 35% (0.27 eV), and against 10 measured Ehrlich–Schwoebel barriers it is 0.15 eV (120% of their mean size), with 0.68 eV the worst. PBEsol's are 39% and 136%, and RPBE's 30% and 98%. Always guessing the median measured value would err by 18% and 0.05 eV (44%), so both miss our marks. It was noticed afterwards that one measured descent probably counts from a trap at the step's brink. Counted so, r²SCAN+rVV10's median error falls to 0.10 eV (85%), which still misses. Real steps have kinks, at which descent can be easier."], "members": [{"member": "Mg(0001)", "note": "Its own record lists a doubt, and the adatom is only metastable on the surface.", "r²SCAN+rVV10": -0.135, "PBEsol": -0.122, "RPBE": -0.122}, {"member": "Al(111)", "r²SCAN+rVV10": -0.044, "PBEsol": -0.06, "RPBE": -0.049}, {"member": "Ti(0001)", "note": "Its own record lists a doubt.", "PBEsol": 0.262, "r²SCAN+rVV10": 0.095, "RPBE": 0.312}, {"member": "Co(0001)", "note": "Its own record lists a doubt.", "RPBE": 0.345, "r²SCAN+rVV10": -0.042}, {"member": "fcc Co(111)", "note": "Its own record lists a doubt.", "RPBE": 0.299, "r²SCAN+rVV10": -0.003}, {"member": "Ni(111)", "RPBE": 0.282, "r²SCAN+rVV10": 0.312}, {"member": "Cu(111)", "r²SCAN+rVV10": 0.076, "PBEsol": 0.068, "RPBE": 0.096}, {"member": "Zn(0001)", "note": "Its own record lists a doubt, and the adatom is only metastable on the surface.", "r²SCAN+rVV10": -0.207, "PBEsol": -0.206, "RPBE": -0.177}, {"member": "Zr(0001)", "note": "Its own record lists a doubt.", "PBEsol": 0.311, "r²SCAN+rVV10": 0.288, "RPBE": 0.408}, {"member": "Rh(111)", "note": "Its own record lists a doubt.", "PBEsol": 0.625, "r²SCAN+rVV10": 0.558, "RPBE": 0.618}, {"member": "Pd(111)", "note": "Its own record lists a doubt.", "PBEsol": 0.268, "r²SCAN+rVV10": 0.229, "RPBE": 0.243}, {"member": "Ag(111)", "r²SCAN+rVV10": 0.02, "PBEsol": 0.042, "RPBE": 0.019}, {"member": "Hf(0001)", "note": "Its own record lists a doubt.", "PBEsol": 0.467, "r²SCAN+rVV10": 0.478, "RPBE": 0.648}, {"member": "Au(111)", "r²SCAN+rVV10": 0.045, "PBEsol": 0.091, "RPBE": 0.069}], "agreement": {"margin": 0.02, "RPBE against r²SCAN+rVV10": {"on_each_member's_sign": {"agree": 11, "disagree": 1, "too_close_to_tell": 2}, "on_each_pair's_order": {"agree": 72, "disagree": 15, "too_close_to_tell": 4}, "mean_difference": 0.0944, "mean_absolute_difference_as_percent_of_the_mean_size": 55.0, "mean_absolute_difference_in_changes_between_members_as_percent_of_their_mean_size": 53.0}, "PBEsol against r²SCAN+rVV10": {"on_each_member's_sign": {"agree": 10, "disagree": 0, "too_close_to_tell": 1}, "on_each_pair's_order": {"agree": 52, "disagree": 1, "too_close_to_tell": 2}, "mean_difference": 0.0312, "mean_absolute_difference_as_percent_of_the_mean_size": 19.0, "mean_absolute_difference_in_changes_between_members_as_percent_of_their_mean_size": 19.1}}}, {"quantity": "energy at the step's foot, from the terrace, in eV", "methods_and_checks": ["Plane-wave PAW in the DFT code. Sites and paths were searched on a learned potential that was corrected to each member's first method, and were converged in every semilocal one, while any hybrid's values are single points. The steps lie only four to six rows apart, and wider terraces weren't tried. That, the slab's thinness and its k-mesh can each move a small value by a large part of itself. It is negative where the step's foot binds the adatom more strongly than the terrace does. It wasn't checked against measurements."], "members": [{"member": "Mg(0001)", "note": "Its own record lists a doubt, and the adatom is only metastable on the surface.", "r²SCAN+rVV10": -0.835, "PBEsol": -0.85, "RPBE": -0.61}, {"member": "Al(111)", "r²SCAN+rVV10": -0.885, "PBEsol": -0.908, "RPBE": -0.642}, {"member": "Ti(0001)", "note": "Its own record lists a doubt.", "PBEsol": -0.221, "r²SCAN+rVV10": -0.388, "RPBE": -0.173}, {"member": "Co(0001)", "note": "Its own record lists a doubt.", "RPBE": -0.347, "r²SCAN+rVV10": -0.534}, {"member": "fcc Co(111)", "note": "Its own record lists a doubt.", "RPBE": -0.32, "r²SCAN+rVV10": -0.518}, {"member": "Ni(111)", "RPBE": -0.434, "r²SCAN+rVV10": -0.662}, {"member": "Cu(111)", "r²SCAN+rVV10": -0.701, "PBEsol": -0.701, "RPBE": -0.442}, {"member": "Zn(0001)", "note": "Its own record lists a doubt, and the adatom is only metastable on the surface."}, {"member": "Zr(0001)", "note": "Its own record lists a doubt.", "PBEsol": -0.315, "r²SCAN+rVV10": -0.384, "RPBE": -0.163}, {"member": "Ru(0001)", "note": "Its own record lists a doubt.", "PBEsol": -0.575, "r²SCAN+rVV10": -0.538, "RPBE": -0.329}, {"member": "Rh(111)", "note": "Its own record lists a doubt.", "PBEsol": -0.712, "r²SCAN+rVV10": -0.688, "RPBE": -0.443}, {"member": "Pd(111)", "note": "Its own record lists a doubt.", "PBEsol": -0.732, "r²SCAN+rVV10": -0.764, "RPBE": -0.485}, {"member": "Ag(111)", "r²SCAN+rVV10": -0.632, "PBEsol": -0.625, "RPBE": -0.353}, {"member": "Hf(0001)", "note": "Its own record lists a doubt.", "PBEsol": -0.305, "r²SCAN+rVV10": -0.356, "RPBE": -0.129}, {"member": "Re(0001)", "r²SCAN+rVV10": -0.455, "PBEsol": -0.497, "RPBE": -0.251}, {"member": "Os(0001)", "r²SCAN+rVV10": -0.526, "PBEsol": -0.581, "RPBE": -0.316}, {"member": "Ir(111)", "note": "Its own record lists a doubt.", "r²SCAN+rVV10": -0.671, "PBEsol": -0.719, "RPBE": -0.421}, {"member": "Pt(111)", "note": "Its own record lists a doubt."}, {"member": "Au(111)", "PBEsol": -0.689, "RPBE": -0.406}]}, {"quantity": "adsorption energy at the step's foot, in eV", "methods_and_checks": ["Plane-wave PAW in the DFT code. Sites and paths were searched on a learned potential that was corrected to each member's first method, and were converged in every semilocal one, while any hybrid's values are single points. The steps lie only four to six rows apart, and wider terraces weren't tried. That, the slab's thinness and its k-mesh can each move a small value by a large part of itself. An adsorption energy is from the clean slab and the free atom, and is negative where the atom binds. Against 26 measured adsorption energies of metal atoms, nearly all on metals, r²SCAN+rVV10's median error is 26% (0.53 eV; always guessing the measured median gives 15%), and it binds too strongly in 21. That misses our mark of 10%."], "members": [{"member": "Mg(0001)", "note": "Its own record lists a doubt, and the adatom is only metastable on the surface.", "r²SCAN+rVV10": -4.477, "PBEsol": -4.491, "RPBE": -3.51}, {"member": "Al(111)", "r²SCAN+rVV10": -4.476, "PBEsol": -4.568, "RPBE": -3.409}, {"member": "Ti(0001)", "note": "Its own record lists a doubt.", "PBEsol": -4.944, "r²SCAN+rVV10": -4.905, "RPBE": -3.865}, {"member": "Co(0001)", "note": "Its own record lists a doubt.", "RPBE": -2.951, "r²SCAN+rVV10": -4.146}, {"member": "fcc Co(111)", "note": "Its own record lists a doubt.", "RPBE": -2.926, "r²SCAN+rVV10": -4.187}, {"member": "Ni(111)", "RPBE": -2.921, "r²SCAN+rVV10": -4.146}, {"member": "Cu(111)", "r²SCAN+rVV10": -4.151, "PBEsol": -4.022, "RPBE": -2.893}, {"member": "Zn(0001)", "note": "Its own record lists a doubt, and the adatom is only metastable on the surface.", "r²SCAN+rVV10": -3.746, "PBEsol": -3.716, "RPBE": -2.629}, {"member": "Zr(0001)", "note": "Its own record lists a doubt.", "PBEsol": -4.997, "r²SCAN+rVV10": -5.084, "RPBE": -3.966}, {"member": "Ru(0001)", "note": "Its own record lists a doubt.", "PBEsol": -4.211, "r²SCAN+rVV10": -4.254, "RPBE": -3.045}, {"member": "Rh(111)", "note": "Its own record lists a doubt.", "PBEsol": -4.047, "r²SCAN+rVV10": -4.116, "RPBE": -2.853}, {"member": "Pd(111)", "note": "Its own record lists a doubt.", "PBEsol": -3.835, "r²SCAN+rVV10": -3.95, "RPBE": -2.665}, {"member": "Ag(111)", "r²SCAN+rVV10": -3.768, "PBEsol": -3.617, "RPBE": -2.519}, {"member": "Hf(0001)", "note": "Its own record lists a doubt.", "PBEsol": -5.1, "r²SCAN+rVV10": -5.245, "RPBE": -4.046}, {"member": "Re(0001)", "r²SCAN+rVV10": -4.296, "PBEsol": -4.284, "RPBE": -3.111}, {"member": "Os(0001)", "r²SCAN+rVV10": -4.224, "PBEsol": -4.207, "RPBE": -3.007}, {"member": "Ir(111)", "note": "Its own record lists a doubt.", "r²SCAN+rVV10": -4.118, "PBEsol": -4.067, "RPBE": -2.843}, {"member": "Pt(111)", "note": "Its own record lists a doubt.", "PBEsol": -3.795, "r²SCAN+rVV10": -3.902, "RPBE": -2.583}, {"member": "Au(111)", "r²SCAN+rVV10": -3.587, "PBEsol": -3.492, "RPBE": -2.286}], "agreement": {"margin": 0.02, "all methods": {"on_each_member's_sign": {"agree": 19, "disagree": 0}, "on_each_pair's_order": {"agree": 159, "disagree": 6, "too_close_to_tell": 6}}, "RPBE against r²SCAN+rVV10": {"on_each_member's_sign": {"agree": 19, "disagree": 0}, "on_each_pair's_order": {"agree": 162, "disagree": 3, "too_close_to_tell": 6}, "mean_difference": 1.2, "mean_absolute_difference_as_percent_of_the_mean_size": 28.2, "mean_absolute_difference_in_changes_between_members_as_percent_of_their_mean_size": 22.1}, "PBEsol against r²SCAN+rVV10": {"on_each_member's_sign": {"agree": 16, "disagree": 0}, "on_each_pair's_order": {"agree": 114, "disagree": 3, "too_close_to_tell": 3}, "mean_difference": 0.0566, "mean_absolute_difference_as_percent_of_the_mean_size": 1.8, "mean_absolute_difference_in_changes_between_members_as_percent_of_their_mean_size": 14.8}}}]}